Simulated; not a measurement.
{"formula": "Pd6Ag2S", "space_group": "Fm-3m", "property": "band gap", "method": {"name": "HSE06, without phonons or spin–orbit coupling", "program": "dft", "known_error": "In our tests HSE06 closed several narrow gaps, of up to 0.3 eV, and an optical one of 0.75 eV. A zero can also be false where the real crystal has a lower symmetry."}, "notes": ["The calculation keeps the crystal's symmetry, so it could miss a gap that needs orbitals or charges to order, or atoms to pair."], "structure": {"cell": {"a": 8.327}, "sites": [["Pd", "24e", 0.2658, 0, 0], ["Ag", "8c", 0.25, 0.25, 0.25], ["S", "4a", 0, 0, 0]], "relaxed_in": "r²SCAN", "starting_structure": "a calculated one from the Alexandria database"}, "values": {"band_gap_eV": 0.0}, "ground_state": {"method": "r²SCAN", "program": "dft", "energy_above_hull_meV_per_atom": 0, "band_gap_eV": 0.0, "magnetic_order": "none"}, "run_times": {"this_property": ["HSE06 single point with band energies (9 atoms, 5×5×5 k-mesh, bands at 6 k-points): 22 s on 16 vCPUs (AMD EPYC).", "HSE06 single point (9 atoms, 5×5×5 k-mesh): 20 s on 16 vCPUs (AMD EPYC).", "Together these used 11 vCPU-minutes."]}}